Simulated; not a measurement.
{"material": "amorphous Si₈₂Na₁₂Ca₆ oxide", "nominal_atomic_percent": {"Ca": 2.17, "Na": 4.35, "O": 63.77, "Si": 29.71}, "how_its_cells_were_made": "The learned potential PET-MAD-S 1.6 cooled 6 melts of about 99 atoms (starting temperature 3900 to 4400 K) at 86 to 97 K/ps, with its pressure corrected to DFT's, to 45% of their starting temperature, and then to 300 K in a few ps. VASP, in r²SCAN+rVV10 without spin, then relaxed each glass's atoms and volume at 0 K. Springs kept the hot anions from pairing. So fast a quench leaves more disorder than a real glass has, and the composition may really crystallise or unmix.", "cell": "Number 3 of 6. One cell's values scatter about the glass's.", "atoms_in_the_cell": {"Ca": 3, "Na": 4, "O": 63, "Si": 29}, "structure": {"method": "A learned potential's quench, last relaxed in r²SCAN+rVV10 by our DFT code.", "cubic_cell_side_angstrom": 11.305, "positions_angstrom": {"Ca": [[5.95, 8.47, 6.47], [8.13, 0.53, 6.55], [2.46, 10.75, 7.4]], "Na": [[8.44, 0.78, 9.88], [3.78, 6.89, 2.71], [3.61, 3.94, 11.11], [11.03, 5.02, 9.18]], "O": [[3.98, 5.92, 7.88], [10.78, 2.7, 10.25], [8.92, 8.31, 3.04], [6.88, 1.21, 8.46], [0.39, 5.7, 0.58], [2.02, 5.75, 9.79], [4.22, 3.49, 8.74], [0.2, 8.3, 3.02], [0.84, 1.13, 6.03], [6.37, 4.74, 8.12], [6.25, 10.63, 6.79], [7.35, 3.74, 10.45], [3.86, 0.72, 1.46], [7.81, 7.53, 7.35], [0.75, 10.22, 4.81], [6.01, 10.02, 9.3], [9.34, 10.98, 8.13], [1.62, 10.71, 1.84], [1.8, 7.36, 7.75], [10.67, 9.94, 10.12], [5.48, 4.44, 3.62], [4.4, 1.74, 10.42], [3.08, 5.41, 4.56], [5.72, 6.09, 1.56], [6.0, 11.11, 0.32], [1.19, 3.75, 5.6], [6.02, 2.26, 0.98], [4.31, 0.58, 8.27], [5.07, 8.04, 4.41], [6.46, 6.15, 10.31], [8.17, 9.99, 10.97], [7.55, 6.08, 3.49], [1.62, 7.94, 11.19], [6.13, 8.43, 0.2], [0.98, 4.63, 3.06], [8.7, 2.08, 0.52], [3.69, 9.64, 5.99], [2.71, 2.08, 7.36], [2.99, 5.77, 0.96], [10.49, 6.99, 7.87], [0.41, 1.14, 3.47], [3.85, 10.13, 3.24], [4.81, 4.07, 6.14], [3.56, 9.49, 0.62], [0.43, 0.56, 8.77], [10.31, 10.56, 2.34], [2.13, 2.23, 9.79], [7.47, 4.11, 1.83], [8.7, 5.5, 8.95], [10.49, 3.63, 1.47], [10.12, 8.46, 0.78], [8.99, 7.88, 9.76], [11.21, 1.15, 0.86], [8.09, 6.8, 1.03], [0.25, 9.49, 7.64], [2.45, 8.22, 4.14], [10.03, 5.92, 2.63], [2.35, 10.09, 9.56], [3.2, 3.11, 4.07], [9.74, 0.37, 5.12], [3.65, 7.82, 9.67], [0.37, 3.02, 7.93], [0.3, 7.78, 5.63]], "Si": [[4.82, 4.54, 7.7], [8.9, 7.06, 8.36], [1.83, 6.33, 0.08], [6.54, 9.84, 10.81], [6.58, 6.91, 0.42], [6.53, 5.15, 2.64], [1.33, 2.53, 6.67], [0.62, 2.07, 9.25], [11.16, 5.02, 1.95], [7.37, 3.05, 0.61], [3.59, 1.96, 8.92], [1.96, 4.21, 4.25], [0.36, 7.91, 7.23], [2.76, 8.96, 10.56], [3.24, 10.56, 1.81], [0.93, 8.66, 4.42], [7.23, 5.01, 9.45], [3.84, 9.06, 4.51], [9.48, 9.05, 10.73], [8.67, 6.79, 2.57], [4.27, 4.25, 4.64], [10.22, 8.96, 2.3], [5.03, 1.09, 0.41], [10.76, 10.55, 8.62], [5.87, 0.01, 8.21], [10.3, 2.4, 0.49], [11.28, 0.37, 4.87], [2.88, 6.72, 8.77], [0.29, 0.24, 2.14]]}}, "density": {"method": "The volume that VASP's r²SCAN+rVV10 gave after the learned potential's quench.", "known_error": "It was 4% from the measured density (root mean square) in 45 oxide glasses and dense films.", "g_per_cm3": 2.34}, "thermal_conductivity": {"method": "Calculated by the harmonic theory of Allen and Feldman, in r²SCAN+rVV10 without spin, by our plane-wave PAW DFT code. That relaxed the cell's atoms again at its volume, to 0.003 eV/Å, and found its force constants by perturbation theory, at 500 eV and Γ. They were interpolated to 4×4×4 wavevectors, with the long-ranged forces of the Born charges. A mode's diffusivity sums its couplings to the others by the heat flux, and we gave that sum's delta function a Gaussian's standard deviation of 1.4 meV, which is four spacings of the lower half of the modes. The modes have Bose–Einstein statistics, and the structure is frozen at every temperature. Anharmonicity, the long free paths of sound waves, any electrons' heat and a film's interfaces are left out.", "known_error": "It usually reads low, and it failed its check on films. For about 55 bulk oxide glasses at room temperature, it gave a median 0.8 of the measured value, and 0.65 to 1.1 for eight in ten. About a quarter of those were measured as diffusivities, which we multiplied by our own heat capacities. For 19 oxide and nitride films the median was 0.8 too, but that range was 0.5 to 1.6, and it predicted the changes between one laboratory's films no better than assuming none. In–Zn and In–Ga–Zn oxides read 0.45 to 0.75, and no oxide of Hf or Zr could be checked. Other temperatures are nearly unchecked, and the cold values can be much lower still, as Si₃N₄'s was at 100 K.", "at_300_k_w_per_m_k": 0.884, "along_x_y_and_z_at_300_k_w_per_m_k": [0.93, 0.794, 0.93], "by_temperature_w_per_m_k": {"100 K": 0.442, "150 K": 0.614, "200 K": 0.734, "250 K": 0.82, "300 K": 0.884, "400 K": 0.973, "500 K": 1.03, "600 K": 1.07}}, "dielectric_response": {"method": "Perturbation theory in r²SCAN+rVV10 by our DFT code, on a shifted 2×2×2 mesh, with the ions' part from the harmonic modes at Γ. One soft mode can dominate that part in a cell.", "known_error": "These weren't themselves checked against measurements. In 356 oxide cells both constants were a median 2% above those of a method in VASP, whose static constant erred by about 25% against measured oxides. That one was 1.6 to 1.8 times too high for five of nine films with much La or Zr, and only 0.4 to 0.6 of the four highest measured constants, those of Nb₂O₅, SrTa₂O₆, LaLuO₃ and a bismuth borate.", "electronic_dielectric_constant": 2.24, "static_dielectric_constant": 4.84, "mean_born_charges_e": {"Ca": 2.28, "Na": 1.08, "O": -1.63, "Si": 3.16}}, "run_times": ["r²SCAN+rVV10 relaxation, perturbation theory with a field and Allen–Feldman sums in our DFT code (99 atoms): 437 s on 16 vCPUs (AMD EPYC)."]}